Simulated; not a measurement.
{"formula": "Hf2TiGa", "space_group": "P4/mmm", "property": "plasma frequency and Fermi velocity", "method": {"name": "r²SCAN", "program": "The DFT code and BoltzTraP2 26.3.1", "known_error": "In our tests on 28 metals, its plasma frequencies missed the measured ones by 13% in the median and were mostly too high, most of all in the magnets Fe and FeSn, at 1.7 and 2.6 times the measured."}, "notes": ["BoltzTraP2 interpolated the bands from 1584 irreducible k-points. The sums over the Fermi surface are at 300 K, without spin–orbit coupling, averaged over magnetic domains. The plasma frequency is Drude's, unscreened. All electrons are taken to have one mean free path λ, which isn't calculated. Correlations that make electrons heavier are left out.", "These are the figures of the magnetic order that is given, and can change much with that order."], "caution": "The crystal's structure or ground state is in some doubt; see the notes after the results.", "values": {"plasma_frequency_eV": 3.06, "rms_fermi_velocity_1e5_m_per_s": 3.02, "resistivity_times_mean_free_path_1e-16_ohm_m2": 16.7, "lowest_plasma_frequency_eV": 2.94, "highest_plasma_frequency_eV": 3.12, "resistivity_times_mean_free_path_along_best_axis_1e-16_ohm_m2": 16.3, "resistivity_times_mean_free_path_along_worst_axis_1e-16_ohm_m2": 17.5}, "structure": {"cell": {"a": 4.246, "c": 4.122}, "sites": [["Hf", "2e", 0, 0.5, 0.5], ["Ti", "1a", 0, 0, 0], ["Ga", "1c", 0.5, 0.5, 0]], "relaxed_in": "r²SCAN", "starting_structure": "a calculated one from the Alexandria database"}, "ground_state": {"method": "r²SCAN", "program": "dft", "energy_above_hull_meV_per_atom": 106, "magnetic_order": "antiferromagnetic"}, "notes_on_the_results": {"notes": ["The plasma frequency is 3.12 eV in the ab plane and 2.94 along c, with a root mean square of 3.06. On their own k-mesh, these sums have 0.73 states per eV and atom at the Fermi level.", "The resistivity times λ is 16.3 × 10⁻¹⁶ Ω m² in the ab plane and 17.5 along c, with a harmonic mean of 16.7.", "The remaining notes are on the crystal's structure and ground state.", "Only some starts reach its moments, and DFT often gives such a metal moments that the real one lacks, so this one's may not be real."]}, "run_times": {"this_property": ["r²SCAN single point with band energies, 8 runs (8 atoms, 1,408 k-points, spin-polarised): from 28 s (bands at 100 k-points) to 2.1 min (bands at 612 k-points) on 16 vCPUs, summing to 7.1 min.", "BoltzTraP2, band interpolation and Boltzmann transport, 4 runs (8 atoms): from 5 s (12 bands, 100 irreducible k-points) to 16 s (16 bands, 1,584 irreducible k-points) on 4 vCPUs (Intel Xeon), summing to 34 s.", "Together these used 1.9 vCPU-hours."]}}